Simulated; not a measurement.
{"formula": "Ca2ZrPt3Ge4", "space_group": "P-4m2", "property": "plasma frequency and Fermi velocity", "method": {"name": "r²SCAN", "program": "The DFT code and BoltzTraP2 26.3.1", "known_error": "In our tests on 28 metals, its plasma frequencies missed the measured ones by 13% in the median and were mostly too high, most of all in the magnets Fe and FeSn, at 1.7 and 2.6 times the measured."}, "notes": ["BoltzTraP2 interpolated the bands from 270 irreducible k-points. The sums over the Fermi surface are at 300 K, without spin–orbit coupling. The plasma frequency is Drude's, unscreened. All electrons are taken to have one mean free path λ, which isn't calculated. Correlations that make electrons heavier are left out."], "structure": {"cell": {"a": 4.212, "c": 11.099}, "sites": [["Ca", "2g", 0, 0.5, 0.2582], ["Zr", "1a", 0, 0, 0], ["Pt", "1b", 0.5, 0.5, 0], ["Pt", "2g", 0, 0.5, 0.6221], ["Ge", "1c", 0.5, 0.5, 0.5], ["Ge", "1d", 0, 0, 0.5], ["Ge", "2g", 0, 0.5, 0.8476]], "relaxed_in": "r²SCAN", "starting_structure": "a calculated one from the Alexandria database"}, "values": {"plasma_frequency_eV": 3.59, "rms_fermi_velocity_1e5_m_per_s": 5.11, "resistivity_times_mean_free_path_1e-16_ohm_m2": 20.4, "lowest_plasma_frequency_eV": 1.79, "highest_plasma_frequency_eV": 4.2, "resistivity_times_mean_free_path_along_best_axis_1e-16_ohm_m2": 15.1, "resistivity_times_mean_free_path_along_worst_axis_1e-16_ohm_m2": 68.6}, "ground_state": {"method": "r²SCAN", "program": "dft", "energy_above_hull_meV_per_atom": 110, "magnetic_order": "none"}, "notes_on_the_results": {"notes": ["The plasma frequency is 4.20 eV in the ab plane and 1.79 along c, with a root mean square of 3.59. On their own k-mesh, these sums have 0.37 states per eV and atom at the Fermi level.", "The resistivity times λ is 15.1 × 10⁻¹⁶ Ω m² in the ab plane and 68.6 along c, with a harmonic mean of 20.4."]}, "run_times": {"this_property": ["r²SCAN single point with band energies (10 atoms, 256 k-points, bands at 50 k-points): 33 s on 4 vCPUs (Intel Xeon).", "r²SCAN single point with band energies, 4 runs (10 atoms, 256 k-points): from 19 s (bands at 105 k-points) to 58 s (bands at 270 k-points) on 16 vCPUs, summing to 2.4 min.", "BoltzTraP2, band interpolation and Boltzmann transport, 3 runs (10 atoms, 7 bands): from 4 s (50 irreducible k-points) to 6 s (270 irreducible k-points) on 4 vCPUs (AMD EPYC), summing to 14 s.", "Together these used 41 vCPU-minutes."]}}